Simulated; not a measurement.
{"formula": "CdMn7O12", "space_group": "Im-3", "property": "Raman spectrum", "method": {"name": "harmonic modes at Γ, from force constants by displacements in r²SCAN+U", "program": "The DFT code, with our own scripts for the modes and their symmetries", "known_error": "In our tests on 8 metals, half of 23 measured Raman lines were met within 2.1%, but three were 13 to 15% off."}, "notes": ["Only a few kinds of bond are examined in naming a mode's motion, so it may also stretch others.", "The lines' areas aren't calculated.", "Scattering by magnons is left out.", "The k-points can move a metal's low modes far: in our tests a denser mesh raised one by half in one metal, and made a large imaginary one real in another.", "The remaining notes are on the crystal's structure and ground state.", "r²SCAN+U can choose the wrong magnetic order, or give one to a crystal that really has none."], "caution": "Some of these results are doubtful; see the notes after them.", "structure": {"cell": {"a": 7.386}, "sites": [["Cd", "2a", 0, 0, 0], ["Mn", "6b", 0, 0.5, 0.5], ["Mn", "8c", 0.25, 0.25, 0.25], ["O", "24g", 0, 0.1786, 0.3097]], "relaxed_in": "r²SCAN+U (U = 1.7 eV on Mn)", "starting_structure": "a calculated one from the Materials Project"}, "values": {"lines_allowed_by_symmetry": 8, "strongest_line_cm-1": null, "strongest_line_percent_of_area": null, "strongest_line_efficiency_1e-9_per_cm_per_sr": null, "total_efficiency_1e-9_per_cm_per_sr": null, "lines": [{"frequency_cm-1": 140, "symmetry": "Tg", "kinetic_energy_and_motion": "O 100%"}, {"frequency_cm-1": 284, "symmetry": "Eg", "kinetic_energy_and_motion": "O 100%"}, {"frequency_cm-1": 315, "symmetry": "Tg", "kinetic_energy_and_motion": "O 100%; stretches Mn–O"}, {"frequency_cm-1": 348, "symmetry": "Tg", "kinetic_energy_and_motion": "O 100%; stretches Mn–O"}, {"frequency_cm-1": 425, "symmetry": "Ag", "kinetic_energy_and_motion": "O 100%"}, {"frequency_cm-1": 494, "symmetry": "Tg", "kinetic_energy_and_motion": "O 100%; stretches Mn–O"}, {"frequency_cm-1": 510, "symmetry": "Ag", "kinetic_energy_and_motion": "O 100%; stretches Mn–O"}, {"frequency_cm-1": 581, "symmetry": "Eg", "kinetic_energy_and_motion": "O 100%; stretches Mn–O"}], "optical_modes_by_where_symmetry_allows_them": {"Raman": "2Ag + 2Eg + 4Tg", "infrared": "11Tu", "neither Raman nor infrared": "2Au + 2Eu"}}, "ground_state": {"method": "r²SCAN+U", "program": "dft", "energy_above_hull_meV_per_atom": 30, "magnetic_order": "ferromagnetic", "kind_of_order_is_decided_in_this_method": false}, "notes_on_the_results": {"notes": ["In r²SCAN+U the crystal has no gap, so any laser would be in resonance.", "A separate calculation of its harmonic spectrum, by frozen waves, found no imaginary mode at its own wavevectors.", "The remaining notes are on the crystal's structure and ground state.", "The Mn ions lie on a symmetry axis and, by a rough count from the net moment, may have their d level partly filled, and no run started from a Jahn–Teller distortion that alternates from ion to ion. So r²SCAN+U could have missed a gap that needs such a distortion, or an order of the orbitals or charges.", "The ground state's Fermi level lies about 1.0 eV above a gap of about 0.4 eV, with 3 electrons between them for every 20 atoms.", "The crystal comes out as a metal with its U, which suits insulators: a U favours moments, and an order of charges or orbitals that would open a gap can be missed."]}, "run_times": {"this_property": ["r²SCAN+U finite-difference Γ-point phonons with their ground state (20 atoms, 8×8×8 k-mesh, spin-polarised): 15 min on 16 vCPUs (Intel Xeon)."]}}